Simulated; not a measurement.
{"formula": "Sr3Co3O8", "space_group": "Cm", "property": "magnetic ground state among collinear orders", "method": {"name": "r²SCAN+U (U = 2.3 eV on Co)", "program": "dft", "known_error": "On oxides and halides with a U in our tests, it told rightly whether a magnet has a net moment or is an antiferromagnet in 158 of 184, missed measured ordered moments by 0.3 μB on average, and gave an order to 10 of 11 that really have none. Its competing phases and elements may have used any of our builds. Put on one zero, their energies agreed within 0.13 meV per atom in nine of ten, but about one magnetic run in fifty ended in another state."}, "notes": ["The moments are spins alone, and a site's is that within a sphere whose radius is about 0.4 of its atom's shortest bond.", "A label such as Co5 counts that element's sites, in the structure's order.", "In our tests on oxides, the gap in r²SCAN with a U missed measured ones by 0.5 eV on average, and was about as often too wide as too narrow.", "With a U, an order of the d orbitals can distort a crystal far more than it really does."], "caution": "Some of these results are doubtful; see the notes after them.", "structure": {"cell": {"a": 7.846, "b": 7.851, "c": 11.925, "beta": 108.37}, "sites": [["Sr", "4b", 0, 0.2439, 0], ["Sr", "4b", 0.1616, 0.249, 0.3283], ["Sr", "4b", 0.3282, 0.2548, 0.6584], ["Co", "2a", 0.1545, 0, 0.8259], ["Co", "2a", 0.3248, 0, 0.1485], ["Co", "2a", 0.498, 0, 0.5114], ["Co", "2a", 0.6811, 0, 0.8326], ["Co", "2a", 0.8239, 0, 0.1615], ["Co", "2a", 0.9968, 0, 0.4902], ["O", "2a", 0.0781, 0, 0.1501], ["O", "2a", 0.1257, 0, 0.6733], ["O", "2a", 0.2299, 0, 0.4815], ["O", "2a", 0.29, 0, 0.9799], ["O", "2a", 0.5393, 0, 0.6798], ["O", "2a", 0.5741, 0, 0.1852], ["O", "2a", 0.7141, 0, 0.9976], ["O", "2a", 0.7701, 0, 0.5111], ["O", "2a", 0.9049, 0, 0.3179], ["O", "2a", 0.9172, 0, 0.8346], ["O", "4b", 0.1631, 0.2419, 0.8324], ["O", "4b", 0.3282, 0.2265, 0.1681], ["O", "4b", 0.492, 0.2279, 0.4808]], "relaxed_in": "r²SCAN+U (U = 2.3 eV on Co)", "starting_structure": "a calculated one from the Materials Project"}, "values": {"magnetic_order": "ferrimagnetic", "kind_of_order_is_decided_in_this_method": false, "net_moment_μB_per_formula_unit": 3.0, "magnetisation_T": 0.2, "site_moments_μB": {"Co5": 2.73, "Co6": -2.81, "Co4": -2.73, "Co1": 2.18, "Co3": 2.73, "Co2": 2.35, "O9": 0.19, "O11": -0.07, "O8": -0.12, "O1": 0.04, "O7": 0.04, "O2": 0.16, "O3": -0.11, "O5": -0.1, "O4": 0.16, "O12": 0.2, "O13": 0.16}, "list_of_orders": [{"order": "spins opposed in all of the Co–Co pairs at 3.66 Å, none at 3.68 Å, none at 3.72 Å, 2/3 at 3.95 Å and none at 3.98 Å", "energy_meV_per_magnetic_atom": -83}, {"order": "spins opposed in all of the Co–Co pairs at 3.66 Å, none at 3.68 Å, all at 3.72 Å, half at 3.95 Å and all at 3.98 Å", "energy_meV_per_magnetic_atom": -74}, {"order": "spins opposed in all of the Co–Co pairs at 3.66 Å, none at 3.68 Å, none at 3.72 Å, 1/3 at 3.95 Å and none at 3.98 Å", "energy_meV_per_magnetic_atom": -65}, {"order": "spins opposed in all of the Co–Co pairs at 3.66 Å, none at 3.68 Å, none at 3.72 Å, half at 3.95 Å and none at 3.98 Å", "energy_meV_per_magnetic_atom": -62}, {"order": "spins opposed in all of the Co–Co pairs at 3.66 Å, all at 3.68 Å, all at 3.72 Å, all at 3.95 Å and all at 3.98 Å", "energy_meV_per_magnetic_atom": -41}, {"order": "the ground state's order (spins opposed in half of the Co–Co pairs at 3.66 Å, all at 3.68 Å, all at 3.72 Å, 2/3 at 3.95 Å and half at 3.98 Å)", "energy_meV_per_magnetic_atom": -28}, {"order": "parallel spins", "energy_meV_per_magnetic_atom": 0}]}, "ground_state": {"method": "r²SCAN+U", "program": "dft", "energy_above_hull_meV_per_atom": 63}, "notes_on_the_results": {"notes": ["By their coarse meshes of k-points, the list's energies can be several meV off.", "The crystal's relaxation began in space group C2/m with 28 atoms in the primitive cell, and didn't keep that symmetry.", "The magnetic order is undecided, since the lowest states are too close to rank with confidence. One of them has a net moment of 0.7 μB per formula unit, and the values are for another. Spins are opposed in all of the Co3–Co4 pairs at 3.64 Å and in none of the Co1–Co2 pairs at 3.65 Å. The pairs that O bridges at over 140° are Co–O–Co at 3.64 to 4.00 Å (154 to 179°), 69% opposed.", "This is the lowest state found from 48 collinear starts. The list's distances and energies, per Co, are from rougher runs with fewer k-points, on the structure to which parallel spins first relaxed. With the two compared states relaxed and with the full k-points, this state lies 112 meV per Co below parallel spins. The order that is lowest in the list ends 21 meV per Co above this one. The list leaves out further states, from −62 up.", "This order ends lower than in the list, after a relaxation that shifts atoms by up to 0.15 Å.", "Parallel spins gain 5.9 meV per Co when they are relaxed from the opposed order's symmetrised structure and larger moments. That shifts atoms by up to 0.04 Å, and the gain includes any tilts or other moves that come with it. The comparison of the orders is with that state.", "The electrons with a U may settle in several states, and this is the lowest that a search found in this cell. The orbitals with a U have less symmetry than the starting structure, and the atoms were free to follow."]}}